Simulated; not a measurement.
{"fragment": "Al(N(CH3)2)3I", "formula": "AlC6H18N3I", "face": "η₂-CuAl(001)", "about": "Part of a network of reactions for the thermal atomic layer deposition of CuAl on itself. The slab was cut from the crystal at rev-vdW-DF2's lattice (a = 12.064, b = 4.085, c = 6.914 Å), and is 11.3 Å thick, with its lowest 70% of atoms held and Al and Cu outermost. That cell is monoclinic, with β = 124.9°. In rev-vdW-DF2 it had the lowest surface energy of 43 endings of 6 low-index faces that aren't polar, each in its smallest cell, at chemical potentials midway between those of the film's equilibria with its two neighbouring solids. In rev-vdW-DF2's tests of this slab with Cl, CO and an adatom, a finer k-mesh than the energies' moved an energy of adsorption by up to 0.02 eV (1.6%), a wider cell (where the site was the same) by 0.01 eV (1.1%), and more held layers by 0.05 eV (3.6%), where the percentages are of those energies' mean size. The film is taken to be this form of the crystal, though it may grow in another, or be amorphous.", "method": "Plane-wave PAW DFT. rev-vdW-DF2 made the structures and vibrations, from starts that learned potentials proposed, and r²SCAN+rVV10, optB88-vdW and RPBE are single points on those structures. optB88-vdW is close kin to rev-vdW-DF2, so their agreement shows little, and RPBE has no dispersion, so it binds large fragments too weakly. A star marks what is adsorbed. Each fragment is alone in its cell on a clean face, where a film that grows is crowded and rough. Energies are electronic, with no zero-point energy unless they say so. The slab is Al72Cu66, with its lowest 96 atoms held, in a cell of 1.48 nm² by 30 Å, with a dipole correction. Its k-mesh is 2×2 shifted for structures and 3×3 shifted for energies, which are extrapolated from a Gaussian smearing of 0.2 eV. Each energy had a search for lower electronic states. rev-vdW-DF2's also tested for a magnet, and the other methods have spin only where it found one. Free molecules and solids were relaxed in rev-vdW-DF2 too, in cells and meshes of their own, and each method has one cutoff for them and the slab. Atoms count as bonded within 1.22 times the sum of their covalent radii plus 0.1 Å, and hollows of different stacking aren't told apart. Wavenumbers are with the slab held still, so by the reduced mass the stretch of a bond to one of its atoms is too low, by up to about half where that atom is much the lighter.", "search": "The learned potential PET-MAD relaxed 112 starts, which were made by docking it at random sites. It then tried 96 changes to the lowest. Another learned potential relaxed 144 more starts. DFT relaxed 2 of the proposed structures.", "known_errors": ["Against 9 binding energies of H, O and small molecules on Ru, Rh and Ir, derived from measurements, the mean absolute error was 0.33 eV (29% of the mean size) in rev-vdW-DF2, 0.49 (43%) in r²SCAN+rVV10, 0.33 (29%) in optB88-vdW and 0.29 (25%) in RPBE. In rev-vdW-DF2, all of them were too strong. RPBE's error is mostly that of NH₃ and two alkanes, which it binds too weakly or not at all. In rev-vdW-DF2, 7 differences between them of over 0.2 eV (0.61 on average) were 25% off, and 100% had the right sign. So rev-vdW-DF2 missed our pass mark (0.2 eV and 25%, with differences under 50% off and 85% right in sign). Trends between faces are barely tested. No measured case had a halogen, a precursor or a large ligand, or was on Mo or a compound.", "In all 26 whole reactions that were checked against tabulated enthalpies (of metal halides, carbonyls and RuO₄), all four methods put the way from the gaseous precursor to the film too far uphill, by a mean 1.6 to 1.9 eV a molecule (47% to 57% of the mean size). Their spread doesn't show this error, and how it's shared among the steps is unknown.", "A random 75 early fragments were searched again, about three times as hard and from another seed. In rev-vdW-DF2 that found a state over 0.1 eV lower (3% of a mean formation energy) in 6 of them, by at most 0.8 eV. The larger ones among them had had about 50 to 65 starts on PET-MAD, where later ones have 112."], "first_starts_that_became_something_else_on_PET-MAD": {"Al(N(CH3)2)3* + I*": 26, "Al(N(CH3)2)2I* + N(CH3)2*": 9}, "formation_energy_eV": {"reaction": "Al(solid) + 6 CH4(g) + 3 NH3(g) + HI(g) → Al(N(CH3)2)3I* + 8 H2(g)", "rev-vdW-DF2": 0.09, "r²SCAN+rVV10": 0.38, "optB88-vdW": -0.48, "RPBE": 4.02, "range": "4.50 eV, 362% of their mean size (0.86 eV without RPBE)", "signs": "differ"}, "in_rev-vdW-DF2": {"bonded": "N to 1 Al (×3)", "bonds_to_the_slab_Å": {"N6–Al(s)": [2.05], "N15–Al(s)": [2.05], "N24–Al(s)": [2.06]}, "own_bonds_Å": {"Al1–N6": 1.98, "C2–N6": 1.5, "N6–C7": 1.5, "Al1–N15": 1.98, "C11–N15": 1.5, "N15–C16": 1.5, "Al1–N24": 1.93, "C20–N24": 1.5, "N24–C25": 1.5, "Al1–I29": 2.61}, "bader_charge_e": -1.11, "bader_charges_e": {"Al1": 2.33, "C2": 0.27, "N6": -1.49, "C7": 0.25, "C11": 0.27, "N15": -1.49, "C16": 0.25, "C20": 0.26, "N24": -1.5, "C25": 0.26, "I29": -0.71}, "work_function_eV": {"clean": 4.1, "with_it": 3.76}, "largest_move_of_a_slab_atom_Å": 0.37, "poses_and_their_eV_above_it_on_the_structures_mesh": [["N to 1 Al (×3)", 0.0], ["Al to 2 Al and 1 Cu; N to 1 Al (×3)", 0.34]], "structure_Å": "Al1 0.00 0.00 2.73; C2 -0.76 2.84 2.89; H3 -0.39 3.87 2.79; H4 -1.70 2.77 2.32; H5 -0.94 2.62 3.95; N6 0.27 1.92 2.31; C7 1.57 2.35 2.92; H8 1.73 3.42 2.69; H9 2.41 1.80 2.48; H10 1.55 2.21 4.01; C11 1.05 -2.73 2.85; H12 1.94 -3.37 2.75; H13 0.25 -3.21 2.27; H14 0.76 -2.68 3.91; N15 1.36 -1.38 2.30; C16 2.66 -0.99 2.93; H17 3.41 -1.76 2.70; H18 2.55 -0.90 4.02; H19 3.02 -0.04 2.52; C20 -2.10 -1.93 2.85; H21 -3.17 -2.14 2.69; H22 -1.54 -2.72 2.34; H23 -1.89 -1.94 3.93; N24 -1.78 -0.59 2.26; C25 -2.82 0.33 2.83; H26 -3.81 -0.12 2.67; H27 -2.66 0.47 3.91; H28 -2.81 1.29 2.32; I29 0.00 -0.01 5.34; Al(s) 0.38 2.23 0.28; Al(s) 1.66 -1.53 0.28; Al(s) -1.94 -0.65 0.20"}, "run_times": ["a search for a fragment's poses with the learned potential PET-MAD (167 atoms): 1,586 s on 16 vCPUs (AMD EPYC).", "relaxations with a learned potential, and not DFT (167 atoms): 48 s on one shared H100.", "rev-vdW-DF2 relaxation of a slab, 3 runs (138 to 167 atoms): 83 to 308 s each on 16 vCPUs (AMD EPYC).", "rev-vdW-DF2 single point on a slab, with a search for lower electronic states, 3 runs (138 to 167 atoms): 58 to 892 s each on 16 vCPUs (AMD EPYC, Intel Xeon).", "r²SCAN+rVV10 single point on a slab, with a search for lower electronic states, 2 runs (138 to 167 atoms): 311 to 857 s each on 16 vCPUs (AMD EPYC, Intel Xeon).", "optB88-vdW single point on a slab, with a search for lower electronic states, 2 runs (138 to 167 atoms): 104 to 238 s each on 16 vCPUs (AMD EPYC, Intel Xeon).", "RPBE single point on a slab, with a search for lower electronic states, 2 runs (138 to 167 atoms): 163 to 166 s each on 16 vCPUs (Intel Xeon).", "rev-vdW-DF2 force constants of an adsorbate by finite differences in the DFT code, 5 runs (167 atoms): 1,264 to 4,537 s each on 16 vCPUs (AMD EPYC, Intel Xeon)."]}